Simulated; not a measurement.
{"formula": "TbZn12", "space_group": "I4/mmm", "property": "plasma frequency and Fermi velocity", "method": {"name": "r²SCAN", "program": "Our DFT code and BoltzTraP2 26.3.1", "known_error": "In our tests on 28 metals, its plasma frequencies missed the measured ones by 13% in the median and were mostly too high, most of all in the magnets Fe and FeSn, at 1.7 and 2.6 times the measured."}, "notes": ["BoltzTraP2 interpolated the bands from 714 irreducible k-points. The sums over the Fermi surface are at 300 K, without spin–orbit coupling. The plasma frequency is Drude's, unscreened. All electrons are taken to have one mean free path λ, which isn't calculated. Correlations that make electrons heavier are left out.", "The remaining notes are on the crystal's structure and ground state.", "Tb is calculated as trivalent, with its 4f electrons held in the core, so their moment and levels are left out. Its PAW file is pslibrary's, regenerated with an added f projector that was set by agreement with VASP."], "structure": {"cell": {"a": 8.756, "c": 5.117}, "sites": [["Tb", "2a", 0, 0, 0], ["Zn", "8f", 0.25, 0.25, 0.25], ["Zn", "8i", 0.3546, 0, 0], ["Zn", "8j", 0.2818, 0.5, 0]], "relaxed_in": "r²SCAN", "starting_structure": "a calculated one from the Materials Project"}, "values": {"plasma_frequency_eV": 5.9, "rms_fermi_velocity_1e5_m_per_s": 10.8, "resistivity_times_mean_free_path_1e-16_ohm_m2": 15.9, "lowest_plasma_frequency_eV": 5.14, "highest_plasma_frequency_eV": 7.17, "resistivity_times_mean_free_path_along_best_axis_1e-16_ohm_m2": 11.2, "resistivity_times_mean_free_path_along_worst_axis_1e-16_ohm_m2": 20.2}, "ground_state": {"method": "r²SCAN", "program": "our DFT code", "energy_above_hull_meV_per_atom": 0, "magnetic_order_without_4f_moments": "none"}, "notes_on_the_results": {"notes": ["The plasma frequency is 5.14 eV in the ab plane and 7.17 along c, with a root mean square of 5.90. On their own k-mesh, these sums have 0.17 states per eV and atom at the Fermi level.", "The resistivity times λ is 20.2 × 10⁻¹⁶ Ω m² in the ab plane and 11.2 along c, with a harmonic mean of 15.9."]}, "run_times": {"this_property": ["Our DFT code, r²SCAN single point with band energies (13 atoms, 256 k-points, bands at 46 k-points): 20 s on 4 vCPUs (AMD EPYC).", "Our DFT code, r²SCAN single point with band energies, 6 runs (13 atoms, 256 k-points): from 11 s (bands at 120 k-points) to 24 s (bands at 714 k-points) on 16 vCPUs (AMD EPYC), summing to 1.8 min.", "BoltzTraP2, band interpolation and Boltzmann transport, 4 runs (13 atoms, 5 bands): from 7 s (46 irreducible k-points) to 12 s (714 irreducible k-points) on 4 vCPUs (AMD EPYC), summing to 36 s.", "Together these used 33 vCPU-minutes."]}}